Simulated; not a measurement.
{"formula": "Li2SrBe4O6", "space_group": "P4/ncc", "property": "spin–orbit splittings at the band edges", "method": {"name": "r²SCAN with spin–orbit coupling", "program": "dft", "known_error": "In our tests on 11 semiconductors with no atom heavier than tellurium, r²SCAN's split-off energies were typically 5% under the measured ones (in Carrier and Wei, arXiv:cond-mat/0403409), while its gaps are usually too narrow, and its spin splittings have had only one test against measurement (Sakano et al., arXiv:1205.3005)."}, "notes": ["The bands, and so the gap, were made self-consistent with spin–orbit coupling, with no atom moved.", "The crystal has an inversion, which with time reversal keeps every level twofold, so no band's spins are split.", "Coordinates of k are in the reciprocal axes of the conventional cell.", "The remaining notes are on the crystal's structure and ground state.", "The gap in r²SCAN is typically 20 to 30% too narrow, by our tests."], "values": {"r²SCAN_gap_without_the_coupling_eV": 6.15, "r²SCAN_gap_with_the_coupling_eV": 6.15, "valence_top_at": "near k = (0.5, 0.5, 0.37)", "conduction_bottom_at": "near k = (0, 0, 0.42)", "valence_spin_splitting_meV": 0, "valence_spin_splitting_coefficient_α_eV_Å": 0, "conduction_spin_splitting_meV": 0, "conduction_spin_splitting_coefficient_α_eV_Å": 0}, "structure": {"origin_choice": 2, "cell": {"a": 7.15, "c": 8.895}, "sites": [["Li", "8f", 0.131, 0.869, 0.25], ["Sr", "4c", 0.25, 0.25, 0.1526], ["Be", "16g", 0.0309, 0.6194, 0.0782], ["O", "8f", 0.5916, 0.4084, 0.25], ["O", "16g", 0.0036, 0.6622, 0.5421]], "relaxed_in": "r²SCAN", "starting_structure": "a calculated one from the Open Quantum Materials Database"}, "ground_state": {"method": "r²SCAN", "program": "dft", "energy_above_hull_meV_per_atom": 0, "magnetic_order": "none"}, "notes_on_the_results": {"notes": ["Without the coupling, neither edge is a threefold level that lies clear of the other bands, so no split-off energy is given."]}, "run_times": {"this_property": ["r²SCAN+SOC single point with band energies (52 atoms, 36 k-points, with a search for the band edges over many further k-points): 34 s on 16 vCPUs (Intel Xeon)."]}}